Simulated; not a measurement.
{"formula": "CoAl3", "space_group": "Pnma", "property": "phonon spectrum", "method": {"name": "harmonic phonons by finite displacements in r²SCAN", "program": "The DFT code for the forces and phonopy 4.13 for the interpolation, with our own scripts for the force constants and sums", "known_error": "In our tests on crystals that r²SCAN makes metals without moments, the entropy at 298 K was typically 2% from the measured one and at worst 13% too low (13 crystals), the highest optical frequency at Γ, without any longitudinal shift, typically 4% and at worst 14% (14), and the zone's boundary wasn't tested."}, "notes": ["The force constants are from frozen waves at 12 distinct wavevectors, on a superlattice that is at least 13 Å across.", "The electrons are smeared by 0.15 eV, which weakens any anomaly that comes from the Fermi surface.", "The sums over the modes are given whether or not the crystal survives to each temperature, and leave out anharmonicity, thermal expansion and the electrons' part.", "The k-points can move a metal's low modes far: in our tests a denser mesh raised one by half in one metal, and made a large imaginary one real in another.", "An instability that the Fermi surface causes between the calculated wavevectors could be missed, as could a weak one to a uniform strain.", "The Debye temperature is that of a Debye spectrum with the same mean frequency, and can lie far from the usual one, which rests on the sound waves.", "The dispersion's lines are in the reciprocal axes of the conventional cell, and run from Γ up to the wave that doubles the primitive cell. A point with * is interpolated, which is least sure for the lowest branches, and can make a real mode imaginary.", "Wavevectors q are in the reciprocal axes of the conventional cell.", "The remaining notes are on the crystal's structure and ground state.", "r²SCAN puts the magnetic metals Cr, Fe and Co too low in energy beside many of their compounds, so one that has been made can seem unstable, most of all where that element is among its competing phases."], "caution": "The crystal's structure or ground state is in some doubt; see the notes after the results.", "values": {"has_imaginary_modes": false, "highest_frequency_cm-1": 438, "optical_frequencies_at_gamma_cm-1": [127, 131, 134, 140, 146, 150, 155, 166, 178, 186, 190, 203, 207, 216, 231, 235, 242, 250, 257, 258, 260, 267, 267, 282, 285, 288, 291, 301, 304, 312, 314, 327, 335, 341, 344, 347, 352, 356, 356, 364, 387, 398, 399, 402, 438], "frequencies_at_zone_boundary_cm-1": {"q = (0, 1/2, 0)": [87, 87, 91, 91, 129, 129, 146, 146, 161, 161, 164, 164, 169, 169, 207, 207, 227, 227, 240, 240, 249, 249, 255, 255, 269, 269, 274, 274, 288, 288, 298, 298, 325, 325, 327, 327, 345, 345, 360, 360, 364, 364, 367, 367, 400, 400, 423, 423], "q = (0, 1/2, 1/2)": [90, 90, 133, 133, 133, 133, 152, 152, 195, 195, 199, 199, 205, 205, 208, 208, 232, 232, 238, 238, 249, 249, 250, 250, 268, 268, 270, 270, 288, 288, 293, 293, 317, 317, 325, 325, 339, 339, 365, 365, 372, 372, 399, 399, 413, 413, 414, 414], "q = (1/2, 0, 0)": [93, 93, 105, 105, 130, 130, 135, 135, 157, 157, 170, 170, 183, 183, 209, 209, 221, 221, 229, 229, 231, 231, 249, 249, 272, 272, 294, 294, 300, 300, 303, 303, 312, 312, 318, 318, 337, 337, 348, 348, 370, 370, 386, 386, 386, 386, 428, 428], "q = (1/2, 0, 1/2)": [105, 105, 139, 139, 144, 144, 157, 157, 166, 166, 179, 179, 205, 205, 216, 216, 224, 224, 242, 242, 248, 248, 259, 259, 267, 267, 281, 281, 290, 290, 303, 303, 307, 307, 334, 334, 335, 335, 356, 356, 374, 374, 385, 385, 410, 410, 419, 419], "q = (1/2, 1/2, 0)": [108, 108, 108, 108, 140, 140, 140, 140, 161, 161, 161, 161, 199, 199, 199, 199, 221, 221, 221, 221, 240, 240, 240, 240, 278, 278, 278, 278, 299, 299, 299, 299, 313, 313, 313, 313, 357, 357, 357, 357, 364, 364, 364, 364, 414, 414, 414, 414], "q = (0, 0, 1/2)": [116, 116, 122, 122, 141, 141, 163, 163, 167, 167, 180, 180, 215, 215, 224, 224, 228, 228, 245, 245, 256, 256, 256, 256, 258, 258, 266, 266, 287, 287, 311, 311, 313, 313, 331, 331, 341, 341, 347, 347, 377, 377, 389, 389, 404, 404, 423, 423], "q = (1/2, 1/2, 1/2)": [127, 127, 127, 127, 142, 142, 142, 142, 178, 178, 178, 178, 196, 196, 196, 196, 243, 243, 243, 243, 249, 249, 249, 249, 279, 279, 279, 279, 284, 284, 284, 284, 320, 320, 320, 320, 350, 350, 350, 350, 391, 391, 391, 391, 408, 408, 408, 408]}, "dispersion_cm-1": {"(ζ, 0, 0)": {"ζ = 0": [0, 0, 0, 128, 131, 134, 140, 147, 150, 155, 166, 178, 186, 190, 203, 207, 216, 231, 235, 242, 250, 257, 259, 260, 267, 267, 282, 285, 288, 291, 301, 304, 312, 314, 327, 335, 341, 344, 347, 352, 356, 357, 364, 387, 398, 399, 402, 438], "ζ = 1/4*": [49, 54, 90, 125, 126, 132, 135, 140, 154, 159, 167, 169, 179, 186, 214, 215, 216, 231, 233, 234, 243, 244, 250, 252, 262, 279, 283, 285, 295, 296, 300, 309, 310, 314, 324, 333, 335, 340, 344, 351, 359, 370, 372, 386, 390, 395, 415, 436], "ζ = 1/2": [93, 93, 105, 105, 130, 130, 135, 135, 157, 157, 170, 170, 183, 183, 209, 209, 221, 221, 229, 229, 231, 231, 249, 249, 272, 272, 294, 294, 300, 300, 303, 303, 312, 312, 318, 318, 337, 337, 348, 348, 370, 370, 386, 386, 386, 386, 428, 428]}, "(0, ζ, 0)": {"ζ = 0": [0, 0, 0, 128, 131, 134, 140, 147, 150, 155, 166, 178, 186, 190, 203, 207, 216, 231, 235, 242, 250, 257, 259, 260, 267, 267, 282, 285, 288, 291, 301, 304, 312, 314, 327, 335, 341, 344, 347, 352, 356, 357, 364, 387, 398, 399, 402, 438], "ζ = 1/4*": [46, 48, 85, 120, 125, 130, 140, 142, 147, 162, 164, 173, 179, 180, 203, 213, 226, 232, 236, 241, 246, 249, 260, 260, 262, 271, 278, 279, 287, 294, 296, 299, 318, 319, 327, 338, 343, 345, 352, 353, 355, 363, 366, 379, 399, 401, 408, 434], "ζ = 1/2": [87, 87, 91, 91, 129, 129, 146, 146, 161, 161, 164, 164, 169, 169, 207, 207, 227, 227, 240, 240, 249, 249, 255, 255, 269, 269, 274, 274, 288, 288, 298, 298, 325, 325, 327, 327, 345, 345, 360, 360, 364, 364, 367, 367, 400, 400, 423, 423]}, "(0, 0, ζ)": {"ζ = 0": [0, 0, 0, 128, 131, 134, 140, 147, 150, 155, 166, 178, 186, 190, 203, 207, 216, 231, 235, 242, 250, 257, 259, 260, 267, 267, 282, 285, 288, 291, 301, 304, 312, 314, 327, 335, 341, 344, 347, 352, 356, 357, 364, 387, 398, 399, 402, 438], "ζ = 1/4": [77, 78, 94, 105, 110, 130, 148, 158, 187, 187, 188, 192, 194, 196, 205, 210, 221, 231, 232, 248, 251, 256, 257, 259, 264, 266, 267, 273, 292, 292, 310, 313, 315, 321, 323, 325, 332, 337, 349, 359, 365, 368, 378, 391, 398, 399, 417, 429], "ζ = 1/2": [116, 116, 122, 122, 141, 141, 163, 163, 167, 167, 180, 180, 215, 215, 224, 224, 228, 228, 245, 245, 256, 256, 256, 256, 258, 258, 266, 266, 287, 287, 311, 311, 313, 313, 331, 331, 341, 341, 347, 347, 377, 377, 389, 389, 404, 404, 423, 423]}}, "density_of_states": {"bin_width_cm-1": 25, "percent_of_modes": [0, 0, 1, 2, 5, 6, 7, 6, 8, 11, 10, 9, 9, 6, 8, 6, 6, 1]}, "mean_frequency_cm-1": 261, "mean_frequency_by_element_cm-1": {"Co": 217, "Al": 275}, "debye_temperature_of_the_mean_frequency_K": 500, "widest_gap_cm-1": 0, "zero_point_energy_meV_per_atom": 48.5, "vibrational_free_energy_meV_per_atom": {"50 K": 48, "100 K": 47, "200 K": 37, "298 K": 17, "600 K": -82, "1000 K": -271}, "vibrational_entropy_J_per_K_mol_atoms": {"50 K": 0.9, "100 K": 4.8, "200 K": 14.8, "298 K": 22.8, "600 K": 39.0, "1000 K": 51.5}, "isochoric_heat_capacity_J_per_K_mol_atoms": {"50 K": 2.6, "100 K": 9.7, "200 K": 18.5, "298 K": 21.7, "600 K": 24.1, "1000 K": 24.6}, "isochoric_specific_heat_at_298_K_J_per_g_K": 0.619, "mean_on_site_force_constant_N_per_m": {"Co": 181, "Al": 134}, "rms_displacement_along_one_axis_at_298_K_Å": {"Co": 0.068, "Al": 0.084}, "rms_displacement_along_one_axis_at_0_K_Å": {"Co": 0.039, "Al": 0.052}, "rms_displacement_by_axis_at_298_K_Å": {"Co": {"a": 0.064, "b": 0.061, "c": 0.077}, "Al": {"a": 0.079, "b": 0.085, "c": 0.087}}}, "structure": {"cell": {"a": 6.827, "b": 7.348, "c": 4.475}, "sites": [["Co", "4c", 0.136, 0.25, 0.0609], ["Al", "4c", 0.4834, 0.25, 0.9269], ["Al", "8d", 0.1682, 0.5675, 0.9097]], "relaxed_in": "r²SCAN", "starting_structure": "a calculated one from the Alexandria database"}, "ground_state": {"method": "r²SCAN", "program": "dft", "energy_above_hull_meV_per_atom": 16, "magnetic_order": "none"}, "notes_on_the_results": {"notes": ["The zone's boundary is listed only where a wave doubles the cell. The softest mode there has 57% of its kinetic energy on Al and 43% on Co, and moves the atoms mostly along c.", "The spectrum has no gap wider than 6 cm⁻¹.", "The remaining notes are on the crystal's structure and ground state.", "The crystal lies 16 meV per atom above another structure of this formula, one built by analogy with a form of IrAl₃, in space group P6_3/mmc."]}, "run_times": {"this_property": ["r²SCAN single point, 86 runs: from 13 s (16 atoms, 512 k-points) to 5.3 min (64 atoms, 128 k-points) on 16 vCPUs, summing to 3.2 h.", "phonopy, phonon spectrum and thermal properties from given force constants (16 atoms): 2 s on 4 vCPUs (Intel Xeon).", "phonopy, phonon density of states from given force constants (16 atoms): 1 s on 4 vCPUs (Intel Xeon).", "phonopy, phonon dispersion from given force constants (16 atoms): 1 s on 4 vCPUs (Intel Xeon).", "Together these used 50 vCPU-hours."]}}